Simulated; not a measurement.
{"fragment": "Ni(CH2CHCH2)2", "formula": "NiC6H10", "covered_by": "CH2CHCH2*, 3 in the cell, or 2.9 a nm²", "face": "δ-Ni₂Si(100)", "about": "Part of a network of reactions for the thermal atomic layer deposition of Ni2Si on itself. The slab was cut from the crystal at rev-vdW-DF2's lattice (a = 5.016, b = 3.715, c = 7.040 Å), and is 6.9 Å thick, with its lowest 44% of atoms held and Ni outermost. In rev-vdW-DF2 it had the lowest surface energy, by only 1 to 3%, of 57 endings of 9 low-index faces that aren't polar, each in its smallest cell, at chemical potentials midway between those of the film's equilibria with its two neighbouring solids. In rev-vdW-DF2's tests of this slab with Cl, CO and an adatom, a finer k-mesh than the energies' moved an energy of adsorption by up to 0.007 eV (0.5%), a wider cell (where the site was the same) by 0.009 eV (0.7%), and more held layers by 0.07 eV (5.0%), where the percentages are of those energies' mean size. The film is taken to be this form of the crystal, though it may grow in another, or be amorphous.", "method": "Plane-wave PAW DFT in our DFT code. rev-vdW-DF2 made the structures and vibrations, from starts that learned potentials proposed, and r²SCAN+rVV10, optB88-vdW and RPBE are single points on those structures. optB88-vdW is close kin to rev-vdW-DF2, so their agreement shows little. RPBE has no dispersion, so it binds large fragments too weakly, to the slab and to each other. A star marks what is adsorbed. Energies are electronic, with no zero-point energy unless they say so. PET-MAD ran with D3 dispersion. The slab is Ni48Si24, with its lowest 32 atoms held, in a cell of 1.05 nm² by 27.5 Å, with a dipole correction. Its k-mesh is 2×2 shifted for structures and 3×3 for energies, which are extrapolated from a Gaussian smearing of 0.2 eV. Each energy had a search for lower electronic states. rev-vdW-DF2's also tested for a magnet, and the other methods have spin only where it found one. In a bond or a structure the slab's atoms are marked (s) and the layer's (l), and z is from the slab's highest atom under the layer alone. Atoms count as bonded within 1.22 times the sum of their covalent radii plus 0.1 Å, and hollows of different stacking aren't told apart. Wavenumbers are with the slab held still, so by the reduced mass the stretch of a bond to one of its atoms is too low, by up to about half where that atom is much the lighter. The layer is held still too, so the stretch of a heavy atom's bond to one of its light atoms can be several times too low. The layer's copies are spectators, and whatever the equation names is added to them. Every structure has that same count, which stay whole on the slab but are arranged anew, and its energy is taken against the layer alone, as its own search arranged it, which needn't be the lowest way. What is added can squeeze the spectators into the rest of a small cell, which can cost more than on a wide face at this coverage. Only a metal atom that is added, bare or in a complex, may bond to spectators, and not if one of its ligands is their like. Any other bond to one counts as another species, and so as another step. Whether such a layer would form, or last at a process's temperature, isn't tested here.", "the_layer_alone_in_rev-vdW-DF2": {"copies_by_their_bonds": {"C to 1 Ni (×3)": 3}}, "known_errors": ["Against 9 binding energies of H, O and small molecules on Ru, Rh and Ir, derived from measurements, the mean absolute error was 0.33 eV (29% of the mean size) in rev-vdW-DF2, 0.49 (43%) in r²SCAN+rVV10, 0.33 (29%) in optB88-vdW and 0.29 (25%) in RPBE. In rev-vdW-DF2, all of them were too strong. RPBE's error is mostly that of NH₃ and two alkanes, which it binds too weakly or not at all. In rev-vdW-DF2, 7 differences between them of over 0.2 eV (0.61 on average) were 25% off, and 100% had the right sign. So rev-vdW-DF2 missed our pass mark (0.2 eV and 25%, with differences under 50% off and 85% right in sign). Trends between faces are barely tested. No measured case had a halogen, a precursor or a large ligand, or was on Mo or a compound.", "In all 26 whole reactions that were checked against tabulated enthalpies (of metal halides, carbonyls and RuO₄), all four methods put the way from the gaseous precursor to the film too far uphill, by a mean 1.6 to 1.9 eV a molecule (47% to 57% of the mean size). Their spread doesn't show this error, and how it's shared among the steps is unknown.", "That check is of clean faces. Among spectators only two values were checked, water's binding among O on Ru and CO's barrier to burning among O on Rh (with 0.44 of a layer, against the measured 0.5), and the mean absolute error was 0.18 eV (20% of the mean size) in rev-vdW-DF2, 0.33 (37%) in r²SCAN+rVV10, 0.18 (21%) in optB88-vdW and 0.27 (30%) in RPBE. These are too few for a pass.", "A lower arrangement may exist. A fragment that is no step's reactant has seldom had such a start.", "Of 161 random states and tops on covered faces, a search twice as long from another seed found one lower by over 0.1 eV for 29 (18%), by 1.12 eV at most, and only a higher one for 25. It found one for 1 of the 2 that had none.", "In 14 random cases with no spin in the narrower cells, VASP's r²SCAN+rVV10 gave the saddles' heights over their two ends within 0.008 eV of this program's on average (1.0% of their mean size), and 0.04 eV at worst."], "search": "The learned potential PET-MAD relaxed 56 starts, and then 64 changes to the lowest. The starts brought the free molecule down onto the layer or into a hole in it, or took its poses from the clean face, so a lower form may lie behind a barrier. One more had DFT's state on the clean face, held while the spectators settled. Another learned potential relaxed the lowest again. DFT relaxed 8 of the proposed structures. The given state is from one that was taken from the path of a step.", "reaction": "Ni(CH2CHCH2)2(g) → Ni(CH2CHCH2)2*", "its_energy_eV": {"covered": {"rev-vdW-DF2": -0.84, "r²SCAN+rVV10": -1.01, "optB88-vdW": -0.92, "RPBE": 1.34, "range": "2.35 eV, 229% of their mean size (0.17 eV without RPBE)", "signs": "differ, but only by RPBE's"}, "clean": {"rev-vdW-DF2": -3.05, "r²SCAN+rVV10": -3.36, "optB88-vdW": -2.93, "RPBE": -1.37}}, "rise_from_the_clean_face_eV": {"rev-vdW-DF2": 2.2, "r²SCAN+rVV10": 2.35, "optB88-vdW": 2.01, "RPBE": 2.71, "range": "0.70 eV, 30% of their mean size (0.34 eV without RPBE)", "signs": "agree"}, "entrance": "PET-MAD pressed the molecule through the layer onto the slab and lifted it off in several ways, and DFT relaxed only the highest point of the lowest one or two, with the height of its centre held and springs that keep its bonds from stretching far, which can raise it. A point whose layer then moved by over 0.8 Å is passed over, so the easiest way in may be lower. It lay 2.5 Å from the slab, and at 0.09 eV against the free molecule in rev-vdW-DF2. So no clear barrier over the gas was seen, but the potential may hide one further in. The layer moved by up to 0.7 Å in that relaxation, so a point further in may lie higher.", "in_rev-vdW-DF2": {"bonded": "Ni to 3 Ni and 2 Si; C to 1 Ni (×2)", "bonded_on_the_clean_face": "Ni to 3 Ni and 2 Si; C to 1 Ni (×4); C to 2 Ni; H to 1 Ni", "bonds_to_the_slab_Å": {"Ni1–Si(s)": [2.24, 2.53], "Ni1–Ni(s)": [2.68, 2.71, 2.73], "C5–Ni(s)": [2.13], "C7–Ni(s)": [2.02]}, "own_bonds_Å": {"Ni1–C2": 2.0, "C2–C5": 1.47, "C5–C7": 1.4, "Ni1–C10": 2.04, "C10–C13": 1.47, "C13–C15": 1.35}, "bader_charge_e": -0.34, "bader_charges_e": {"Ni1": 0.18, "C2": -0.13, "C5": -0.09, "C7": -0.14, "C10": -0.18, "C13": -0.03, "C15": -0.07}, "work_function_eV": {"the_layer_alone": 4.24, "with_it": 4.17}, "wavenumbers_cm-1": "62 82 90 112 117 149 174 192 204 241 300 316 359 376 406 459 530 644 663 680 720 833 871 881 926 929 961 973 1012 1022 1067 1168 1190 1232 1292 1365 1378 1407 1420 1472 1592 2715 2972 3010 3015 3031 3047 3048 3120 3123 3177", "to_the_nearest_spectators_Å": ["H12–H(l) 2.06", "H3–C(l) 2.20", "Ni1–H(l) 2.57"], "structure_Å": "Ni1 0.00 0.00 0.62; C2 0.99 0.84 2.13; H3 0.77 1.90 2.02; H4 0.58 0.44 3.06; C5 2.42 0.52 1.96; H6 2.69 -0.52 2.16; C7 3.47 1.45 1.89; H8 4.48 1.12 2.12; H9 3.29 2.51 2.05; C10 0.05 -1.62 1.85; H11 1.10 -1.92 1.83; H12 -0.56 -2.36 1.27; C13 -0.43 -1.58 3.24; H14 -1.50 -1.42 3.41; C15 0.35 -1.72 4.32; H16 1.43 -1.89 4.23; H17 -0.06 -1.67 5.33; Ni(s) -0.82 -0.32 -1.95; Ni(s) 0.95 1.45 -1.43; Si(s) 1.54 -0.74 -0.84; Si(s) -1.21 1.82 -0.66; Ni(s) -0.14 -2.35 -0.76; Ni(s) 3.05 0.93 -0.03; H(l) -1.34 -3.78 2.54; C(l) 0.91 4.09 1.84; H(l) -2.10 0.35 2.05"}, "run_times": ["a search for a fragment's layers with the learned potential PET-MAD (152 atoms): 7,235 s on 16 vCPUs (AMD EPYC).", "anneals by molecular dynamics, and relaxations with a learned potential, and not DFT (96 atoms): 108 s on one shared H100.", "relaxations with a learned potential, and not DFT, 2 runs (96 to 113 atoms): 1 to 2 s each on one shared H100.", "rev-vdW-DF2 relaxation of a slab in our DFT code, 13 runs (96 to 113 atoms): 134 to 1,436 s each on 16 vCPUs (AMD EPYC, Intel Xeon).", "rev-vdW-DF2 single point on a slab in our DFT code, with a search for lower electronic states, 6 runs (96 to 113 atoms): 31 to 953 s each on 16 vCPUs (AMD EPYC, Intel Xeon).", "a search for a fragment's poses with the learned potential PET-MAD (89 atoms): 1,311 s on 16 vCPUs (AMD EPYC).", "a search for a fragment's poses among spectators with the learned potential PET-MAD (113 atoms): 1,464 s on 16 vCPUs (AMD EPYC).", "a search for spectators' places around a held fragment with the learned potential PET-MAD (113 atoms): 305 s on 16 vCPUs (Intel Xeon).", "r²SCAN+rVV10 single point on a slab in our DFT code, with a search for lower electronic states, 4 runs (96 to 113 atoms): 168 to 244 s each on 16 vCPUs (AMD EPYC, Intel Xeon).", "optB88-vdW single point on a slab in our DFT code, with a search for lower electronic states, 4 runs (96 to 113 atoms): 59 to 166 s each on 16 vCPUs (AMD EPYC, Intel Xeon).", "RPBE single point on a slab in our DFT code, with a search for lower electronic states, 4 runs (96 to 113 atoms): 33 to 142 s each on 16 vCPUs (AMD EPYC, Intel Xeon).", "rev-vdW-DF2 force constants of an adsorbate by finite differences in our DFT code, 3 runs (113 atoms): 499 to 1,596 s each on 16 vCPUs (AMD EPYC, Intel Xeon).", "rev-vdW-DF2 relaxation with a molecule's height held in our DFT code, with the learned potential PET-MAD choosing the steps (113 atoms): 634 s on 16 vCPUs (Intel Xeon)."]}